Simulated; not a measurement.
{"formula": "NaLi2CuS2", "space_group": "Ibam", "property": "electric field gradients and quadrupole couplings", "method": {"name": "r²SCAN", "program": "dft", "known_error": "In our tests on 74 crystals, 83 quadrupole couplings of various elements lay typically 10% from the measured ones, and within 25% four times in five, though small ones can be far off."}, "notes": ["The gradients are for atoms at rest. Vzz is the tensor's principal value of largest size. A coupling is the size of eQVzz/h, for the isotope's tabulated quadrupole moment Q (Stone, IAEA, INDC(NDS)-0833, 2021).", "The remaining notes are on the crystal's structure and ground state.", "r²SCAN puts Cu's and Ag's filled d levels too high, so such a compound's gap is typically 0.6 to 1.1 eV too narrow, and can close."], "structure": {"cell": {"a": 5.77, "b": 11.682, "c": 6.372}, "sites": [["Na", "4a", 0, 0, 0.25], ["Li", "8g", 0, 0.2619, 0.25], ["Cu", "4d", 0.5, 0, 0], ["S", "8j", 0.2446, 0.3587, 0]], "relaxed_in": "r²SCAN", "starting_structure": "a calculated one, made by putting other elements into a structure from the Materials Project or the Crystallography Open Database and relaxing it with the learned potential PET-OMat"}, "values": {"sites": {"Na": {"Vzz_1e21_V_per_m2": -0.108, "asymmetry": 0.16, "isotope": "23Na", "quadrupole_coupling_size_MHz": 0.273, "highest_NQR_line_MHz": 0.137}, "Li": {"Vzz_1e21_V_per_m2": -0.112, "asymmetry": 0.04, "isotope": "7Li", "quadrupole_coupling_size_MHz": 0.108, "highest_NQR_line_MHz": 0.054}, "Cu": {"Vzz_1e21_V_per_m2": -9.89, "asymmetry": 0.18, "Vzz_axis": "towards a neighbouring S", "isotope": "63Cu", "quadrupole_coupling_size_MHz": 52.6, "highest_NQR_line_MHz": 26.4}, "S": {"Vzz_1e21_V_per_m2": 5.06, "asymmetry": 0.15, "isotope": "33S", "quadrupole_coupling_size_MHz": 8.48, "highest_NQR_line_MHz": 4.26}}}, "ground_state": {"method": "r²SCAN", "program": "dft", "energy_above_hull_meV_per_atom": 44, "magnetic_order": "none"}, "notes_on_the_results": {"notes": ["By Löwdin's projections, Cu's d orbitals hold 9.80 electrons, and dxy + dx²−y² − (dxz + dyz)/2 − dz² is +0.16, with z along the axis of Vzz. These counts move charge from anions to cations, so they compare only between sites with like neighbours, and to about 0.03 electron. A positive imbalance makes Vzz more positive, but uneven p orbitals, which aren't counted, often outweigh it."]}, "run_times": {"this_property": ["r²SCAN single point with electric field gradients (12 atoms, 200 k-points): 22 s on 4 vCPUs (Intel Xeon).", "r²SCAN single point (12 atoms, 200 k-points): 30 s on 4 vCPUs (Intel Xeon).", "Together these used 3.5 vCPU-minutes."]}}